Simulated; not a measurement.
{"formula": "HfPd2Au", "space_group": "P4/mmm", "property": "relaxed structure and formation energy", "method": {"name": "r²SCAN", "program": "dft", "known_error": "On alloys and other crystals with few anions or none in our tests, it missed measured formation enthalpies by 0.05 eV per atom and volumes by 1.5% on average. Its competing phases and elements may have used any of our builds. Put on one zero, their energies agreed within 0.13 meV per atom in nine of ten, but about one magnetic run in fifty ended in another state."}, "notes": ["A learned potential took the relaxation's first steps, and DFT finished it. No distortion of lower symmetry was looked for, except any that an order of spins or orbitals brings, so the crystal may be unstable against one.", "The values with spin–orbit coupling rest on a further run, with no atom moved. All the others leave it out.", "The hull is built from a list of measured and predicted phases of these elements, in the same method. Most of those were relaxed by a learned potential and then loosely by DFT, which in a few left the potential's cell as it was.", "In our tests the cohesive energies of 22 transition metals missed by 0.4 eV per atom on average, and a compound carries its elements' errors in proportion.", "The states at the Fermi level are averaged over about 0.1 eV.", "The formation energy is relative to hcp Hf, fcc Pd (ferromagnetic in r²SCAN, unlike the real metal; the moments lower that metal by about 10 meV per Pd atom) and fcc Au.", "Our list of phases has no other structure of this formula, so none was compared."], "structure": {"cell": {"a": 3.446, "c": 5.709}, "sites": [["Hf", "1a", 0, 0, 0], ["Pd", "2h", 0.5, 0.5, 0.2471], ["Au", "1b", 0, 0, 0.5]], "relaxed_in": "r²SCAN", "before_relaxation": {"source": "a calculated one from the Alexandria database", "space_group": "P4/mmm", "cell": {"a": 3.469, "c": 5.759}, "sites": [["Hf", "1a", 0, 0, 0], ["Pd", "2h", 0.5, 0.5, 0.2447], ["Au", "1b", 0, 0, 0.5]]}}, "values": {"formation_energy_eV_per_atom": -0.677, "energy_above_hull_meV_per_atom": 88, "cohesive_energy_eV_per_atom": 5.17, "band_gap_eV": 0.0, "states_at_fermi_level_per_eV_per_atom": 0.31, "unenhanced_sommerfeld_coefficient_mJ_per_K2_per_mol_of_atoms": 0.73, "density_g_per_cm3": 14.41, "volume_Å3_per_atom": 16.95, "magnetic_order": "none", "formation_energy_with_spin_orbit_eV_per_atom": -0.68, "band_gap_with_spin_orbit_eV": 0.0, "states_at_fermi_level_with_spin_orbit_per_eV_per_atom": 0.32, "dimensions_of_bonding": 3, "is_polar": false, "nearest_neighbours_Å": {"Hf–Pd": 2.82, "Pd–Au": 2.83}, "neighbours": {"Hf": "8 Pd at 2.82 Å, 2 Au at 2.85 Å and 4 Hf at 3.45 Å", "Pd": "4 Hf at 2.82 Å, 2 Pd at 2.82 and 2.89 Å and 4 Au at 2.83 Å", "Au": "8 Pd at 2.83 Å and 2 Hf at 2.85 Å"}, "shortest_distances_of_other_pairs_Å": {"Au–Au": 3.45}, "lowest_mixture_of_other_formulas": [{"formula": "HfPd3", "space_group": "P6_3/mmc", "share_of_atoms": 0.5, "formation_energy_eV_per_atom": -0.881, "structure_is_from": "the Materials Project"}, {"formula": "HfPdAu2", "space_group": "Pmmn", "share_of_atoms": 0.5, "formation_energy_eV_per_atom": -0.648, "structure_is_from": "OQMD"}], "energy_above_that_mixture_meV_per_atom": 88}, "notes_on_the_results": {"notes": ["No lower state came from starting with parallel spins."]}, "run_times": {"relaxation_and_ground_state": ["The learned potential PET-MAD, first guess at the structure, which DFT may not use (4 atoms): 15 s on 4 vCPUs (Intel Xeon).", "r²SCAN single point, 4 runs (4 atoms): from 9 s (128 k-points, spin-polarised) to 12 s (486 k-points, spin-polarised, light settings) on 4 vCPUs (Intel Xeon), summing to 42 s.", "r²SCAN relaxation (4 atoms, 576 k-points, 5 steps): 22 s on 4 vCPUs (Intel Xeon).", "r²SCAN relaxation (4 atoms, 3,072 k-points, 5 steps): 9 s on 16 vCPUs (AMD EPYC).", "r²SCAN single point with band energies (4 atoms, 640 k-points, bands at 288 k-points): 16 s on 4 vCPUs (Intel Xeon).", "r²SCAN single point with density of states (4 atoms, 2,000 k-points): 24 s on 4 vCPUs (Intel Xeon).", "r²SCAN+SOC single point with density of states (4 atoms, 2,000 k-points): 14 s on 16 vCPUs (AMD EPYC).", "Together these used 14 vCPU-minutes."]}}